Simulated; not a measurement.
{"formula": "Sb0.5Bi0.5Te", "space_group": "P-3m1", "property": "random alloy", "of": {"alloy": "Sb1-xBixTe", "x": 0.5}, "method": {"name": "r²SCAN+rVV10 on a special quasirandom cell of 48 atoms, at 0 K and without the entropy of mixing", "program": "The DFT code, and icet 4.0 for the arrangement", "known_error": "We have no test on such alloys, and in our tests on seven alloys with a gap and no moments, whose interaction parameters were between 0 and 0.25 eV, those lay 0.03 eV from measured or fitted values on average, usually above."}, "notes": ["Neither end member was found to have moments, and the cell was calculated without spin.", "The distances are means over each shared site's 3 or 6 nearest atoms.", "Sb is spread evenly over 3 kinds of site, though real atoms may prefer one.", "The formation energy is relative to rhombohedral Bi, rhombohedral Sb and trigonal Te."], "values": {"mixing_energy_meV_per_atom": 0.8, "interaction_parameter_eV_per_shared_site": 0.006, "formation_energy_eV_per_atom": -0.165, "density_g_per_cm3": 7.22, "volume_Å3_per_atom": 33.68, "volume_above_vegards_law_percent": 0.1, "mean_nearest_neighbour_distances_Å": {"Sb–Sb": 2.9, "Sb–Bi": 2.98, "Sb–Te": 3.1, "Bi–Bi": 3.05, "Bi–Te": 3.15}}, "structure": {"cell": {"a": 4.362, "c": 24.526}, "sites": [[{"Sb": 0.5, "Bi": 0.5}, "2c", 0, 0, 0.1283], [{"Sb": 0.5, "Bi": 0.5}, "2d", "1/3", "2/3", 0.2912], [{"Sb": 0.5, "Bi": 0.5}, "2d", "1/3", "2/3", 0.5325], ["Te", "2c", 0, 0, 0.3609], ["Te", "2d", "1/3", "2/3", 0.0594], ["Te", "2d", "1/3", "2/3", 0.7899]], "relaxed_in": "r²SCAN+rVV10", "starting_structure": "one between the relaxed SbTe and BiTe, both begun in the structure of SbTe, which is a calculated one from the Materials Project"}, "ground_state": {"method": "r²SCAN+rVV10", "program": "dft", "energy_above_hull_meV_per_atom": 30}, "notes_on_the_results": {"notes": ["Among measured and predicted phases the hull is of Bi2Te3 (R-3m), BiSb3Te6 (Cm) and Sb, and lies 29 meV per atom below the end members in this structure, from which the mixing energy is taken.", "The structure is the supercell's average, in SbTe's symmetry, and the atoms lie up to 0.11 Å from its sites. A learned potential took the relaxation's first steps, and DFT finished it.", "Another structure of this formula, one from the Materials Project in space group P3m1, lies 21 meV per atom above the crystal."]}, "run_times": {"this_property": ["r²SCAN+rVV10 single point, 3 runs (12 atoms): from 8 s (36 k-points, spin-polarised, light settings) to 38 s (27 k-points, spin-polarised) on 4 vCPUs (Intel Xeon), summing to 57 s.", "r²SCAN+rVV10 relaxation (12 atoms, 98 k-points, 7 steps): 10 s on 16 vCPUs (AMD EPYC).", "r²SCAN+rVV10 relaxation (12 atoms, 144 k-points, 5 steps): 32 s on 4 vCPUs (Intel Xeon 6975P-C).", "r²SCAN+rVV10 single point with band energies, 4 runs (12 atoms, 98 k-points): from 14 s (bands at 11 k-points) to 20 s (bands at 57 k-points) on 4 vCPUs, summing to 73 s.", "r²SCAN+rVV10 single point with band energies (12 atoms, 98 k-points, bands at 234 k-points): 19 s on 16 vCPUs (Intel Xeon).", "r²SCAN+rVV10 single point with density of states (12 atoms, 98 k-points, 784-point k-mesh for the density of states): 55 s on 4 vCPUs (Intel Xeon 6975P-C).", "r²SCAN+rVV10+SOC single point with density of states (12 atoms, 98 k-points, 784-point k-mesh for the density of states): 31 s on 16 vCPUs (AMD EPYC).", "r²SCAN+rVV10+SOC single point with band energies (12 atoms, 98 k-points, bands at 9 k-points): 13 s on 16 vCPUs (AMD EPYC).", "The learned potential PET-MAD, first guess at the structure, which DFT may not use (12 atoms): 13 s on 4 vCPUs (AMD EPYC).", "r²SCAN+rVV10 single point, 3 runs (12 atoms): from 8 s (36 k-points, light settings) to 36 s (25 k-points, spin-polarised) on 4 vCPUs (Intel Xeon), summing to 58 s.", "r²SCAN+rVV10 single point (48 atoms, 60 k-points): 2.1 min on 16 vCPUs (Intel Xeon).", "r²SCAN+rVV10 relaxation, 4 runs: from 7 s (12 atoms, 144 k-points, 2 steps) to 4.6 min (48 atoms, 36 k-points, 7 steps) on 16 vCPUs (Intel Xeon), summing to 5.2 min.", "r²SCAN+rVV10 single point with band energies, 8 runs: from 9 s (12 atoms, 98 k-points, bands at 39 k-points) to 4.7 min (48 atoms, 16 k-points, bands at 30 k-points) on 16 vCPUs, summing to 11 min.", "r²SCAN+rVV10 single point with band energies (12 atoms, 98 k-points, bands at 4 k-points): 25 s on 4 vCPUs (Intel Xeon).", "The learned potential PET-MAD, relaxations of the shaken end members, with the choice of their supercell, 2 runs: 38 s (48 atoms) and 44 s (84 atoms) on 4 vCPUs (AMD EPYC).", "HSE06 single point with band energies, 2 runs (12 atoms, bands at 3 k-points): 43 s (36 k-points) and 2.2 min (98 k-points) on 16 vCPUs (Intel Xeon).", "icet and the learned potential PET-MAD, search for a special quasirandom structure, and its relaxation to start DFT from (48 atoms): 47 s on 4 vCPUs (AMD EPYC).", "Together these used 6.6 vCPU-hours.", "Of these, the runs added for a random alloy's supercell (methods run: r²SCAN+rVV10, a learned potential, HSE06) used 6.3 vCPU-hours.", "A calculation may also rest on runs that weren't added for it.", "Its runs, timed or not, include those on its pure end members."]}}